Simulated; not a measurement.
{"formula": "CeNbO4", "space_group": "C2/c", "property": "surface energy and band edges", "of": {"face": "(1 1 -1)", "termination": "O, with Ce at 0.16 Å beneath it as cut"}, "method": {"name": "r²SCAN+U (U = 1 eV on Ce) on a slab, with HSE06 for the band edges that are marked so", "program": "dft", "known_error": "Magnets with a gap are untested, and on ten faces of other crystals ionisation energies were on average 0.8 eV too low in r²SCAN and 0.4 eV off in HSE06, and up to 1.7 and 1.1 too low. No slab in those tests had a U."}, "notes": ["The slab was started in the crystal's magnetic order, and no other was tried at the face.", "The moments are sizes, for each element's outermost atoms, however deep those lie. Each is within a sphere whose radius is about 0.4 of its atom's shortest bond, so a change in that bond at the face changes the value by that alone.", "The cut breaks 17.3 Ce–O (2.43 to 2.51 Å) and 5.8 Nb–O (2.54 Å) bonds per nm², for the two new faces together.", "The slab is bare and stoichiometric. A learned potential (PET-OMat) chose its cut and starting positions, from which r²SCAN+U relaxed it, with its middle held. A reconstruction may have been missed.", "The remaining notes are on the crystal's structure and ground state.", "In our tests on UO₂, CeO₂ and CeF₃, the gap in r²SCAN+U was about 1 to 3 eV too narrow (against the measured gaps in Chen and Kaltsoyannis, J. Phys. Chem. C 126, 11426, 2022; Lukens et al., Chemical Science, 2023; and Itoh et al., Journal of Luminescence, 2009).", "r²SCAN+U can choose the wrong magnetic order, or give one to a crystal that really has none."], "caution": "Some of these results are doubtful; see the notes after them.", "structure": {"cell": {"a": 7.322, "b": 11.452, "c": 5.206, "beta": 131.24}, "sites": [["Ce", "4e", 0, 0.1292, 0.25], ["Nb", "4e", 0, 0.6055, 0.25], ["O", "8f", 0.1519, 0.2946, 0.6617], ["O", "8f", 0.2388, 0.4666, 0.1856]], "relaxed_in": "r²SCAN+U (U = 1 eV on Ce)", "starting_structure": "a measured one from the Crystallography Open Database", "slab": {"atoms": 60, "thickness_A": 23.6, "surface_cell": {"a": 5.52, "b": 6.8, "gamma": 112.3}}}, "values": {"surface_energy_J_per_m2": 1.05, "ionisation_energy_eV": 2.78, "electron_affinity_eV": 1.49, "ionisation_energy_hse06_eV": 3.97, "electron_affinity_hse06_eV": 1.07, "gap_at_face_eV": 1.3, "tensile_surface_stress_averaged_over_directions_N_per_m": 0.7, "outer_atoms_move_out_from_slab_middle_A": {"O": 0.06}, "moment_within_spheres_of_topmost_atoms_μB": {"Ce": 0.93}, "their_moment_within_spheres_in_the_crystal_μB": {"Ce": 0.94}}, "ground_state": {"method": "r²SCAN+U", "program": "dft", "energy_above_hull_meV_per_atom": 0, "magnetic_order": "ferromagnetic", "kind_of_order_is_decided_in_this_method": false}, "notes_on_the_results": {"notes": ["In HSE06 the crystal and the slab may have their open shells in different states, so its band edges are less sure.", "In the slab's middle, the orbitals that have a U started from the crystal's own filling. Near its faces they went on from a thinner slab's, which had started from that too. The free atoms were slightly shaken. Some or all of the outer Ce ions ended in another filling than the crystal's. The outer ions' other fillings weren't searched, and one may lie lower.", "Another cut of this face gives 1.21 J/m².", "The remaining notes are on the crystal's structure and ground state.", "The magnetic order is undecided, since the lowest states are too close to rank with confidence.", "The gap depends on the order: in r²SCAN+U and on the same k-points, another state, with opposed spins and no net moment, has a gap that is 0.08 eV wider."]}, "run_times": {"this_property": ["The learned potential PET-OMat, first guess at the structure, which DFT may not use (12 atoms): 10 s on 4 vCPUs (AMD EPYC).", "The learned potential PET-OMat, screening and relaxations of candidate slabs, 3 runs (at most 96 atoms): from 74 s (1 face) to 8.0 min (14 faces) on 16 vCPUs (AMD EPYC), summing to 11 min.", "r²SCAN+U relaxation in a fixed cell, with its SCF unconverged, 2 runs (spin-polarised, cell with vacuum): 4.3 min (24 atoms, 12 k-points) and 5.2 min (36 atoms, 9 k-points) on 16 vCPUs (AMD EPYC).", "r²SCAN+U relaxation in a fixed cell, 12 runs (spin-polarised): from 99 s (12 atoms, 60 k-points, 6 steps) to 68 min (60 atoms, 16 k-points, cell with vacuum, 8 steps) on 16 vCPUs (AMD EPYC), summing to 5.1 h.", "r²SCAN+U single point, 3 runs (12 atoms, spin-polarised): from 58 s (60 k-points) to 69 s (72 k-points) on 4 vCPUs (AMD EPYC), summing to 3.2 min.", "r²SCAN+U single point, 13 runs (spin-polarised): from 44 s (24 atoms, 9 k-points, cell with vacuum) to 10 min (60 atoms, 30 k-points, cell with vacuum) on 16 vCPUs (AMD EPYC), summing to 40 min.", "r²SCAN+U single point with band energies, 4 runs (spin-polarised, cell with vacuum): from 4.8 min (36 atoms, 16 k-points, bands at 38 k-points) to 25 min (60 atoms, 30 k-points, bands at 29 k-points) on 16 vCPUs (AMD EPYC), summing to 66 min.", "r²SCAN+U single point with band energies (12 atoms, 45 k-points, bands at 1 k-point, spin-polarised): 32 s on 4 vCPUs (AMD EPYC).", "HSE06 single point with band energies (12 atoms, 45 k-points, bands at 3 k-points, spin-polarised): 2.7 min on 16 vCPUs (AMD EPYC).", "HSE06 single point, 4 runs (spin-polarised, cell with vacuum): from 35 min (24 atoms, 9 k-points) to 3.6 h (36 atoms, 9 k-points) on 16 vCPUs (AMD EPYC), summing to 7.0 h.", "HSE06 single point, with its SCF unconverged, 3 runs (36 atoms, spin-polarised, cell with vacuum): from 3.3 min (6 k-points) to 8.6 min (9 k-points) on 16 vCPUs, summing to 17 min.", "Together these used 233 vCPU-hours.", "These runs were for 4 cuts of its faces together."]}}